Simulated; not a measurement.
{"formula": "CaHCl2", "space_group": "C2/m", "property": "orbital make-up of the electronic states", "method": {"name": "r²SCAN+rVV10, with Löwdin's projections of the states", "program": "our DFT code", "known_error": "In our tests on 61 crystals, our DFT code and VASP agreed within 0.05 eV on a centre and 1 point on a share nine times in ten, but another choice of orbitals often changes a share by 10 to 60% of itself, and typically moves a centre by 0.1 eV, or by 0.3 for an early metal's d and 0.7 for a metal's p."}, "notes": ["Our DFT code projects the states on free atoms' orbitals, made orthogonal by Löwdin's method, and our own script averages over energy, so counts and shares are approximate.", "A shell's centre is the mean energy of the middle 80% of its filled states, over all its element's atoms, and its marks are the means around their 10% and 90% points. Its count includes its share of the bonds, so a formally empty shell has one too.", "Energies are from the valence-band top, and states are counted down to −12 eV, or −17 for Cl 3p. A shell may have gaps between its marks, so its centre is a mean and needn't be a level. Weight in a distant band can pull a mark far out, and the centre too.", "The shares of the highest filled and the lowest empty state are means over any states that are degenerate with them. Those within 0.3 eV can differ, since a flatter band nearby can outweigh that state.", "The rest of the states lies in shells that aren't named, such as most elements' outer s, or in no orbital, as between the atoms. Most metals' empty p shells aren't projected on, so their neighbours' counts and shares take in part of that weight.", "The empty d shell of Ca is projected on for the shares, and not for the counts.", "The d shell of Ca is wide enough to take in part of the neighbours' states, so its weight in the filled states can be too high.", "The remaining notes are on the crystal's structure and ground state.", "The gap of a halide in r²SCAN+rVV10 is typically 25 to 35% too narrow, by our tests."], "caution": "The crystal's structure or ground state is in some doubt; see the notes after the results.", "structure": {"cell": {"a": 13.998, "b": 4.122, "c": 7.158, "beta": 117.95}, "sites": [["Ca", "4i", 0.2339, 0, 0.2367], ["H", "4i", 0.0018, 0, 0.9496], ["Cl", "4i", 0.1461, 0, 0.8019], ["Cl", "4i", 0.3655, 0, 0.6671]], "relaxed_in": "r²SCAN+rVV10", "starting_structure": "a calculated one from the Open Quantum Materials Database"}, "values": {"filled_shells": {"H 1s": {"electrons_per_atom": 1.0, "centre_eV": -4.06, "lower_mark_eV": -4.2, "upper_mark_eV": -2.1}, "Cl 3p": {"electrons_per_atom": 5.8, "centre_eV": -1.02, "lower_mark_eV": -1.8, "upper_mark_eV": -0.3}}, "shares_within_0.3_eV_of_the_valence_band_top_percent": {"Cl 3p": 98, "Ca 3d": 1, "H 1s": 1, "the rest": 1}, "shares_within_0.3_eV_of_the_conduction_band_bottom_percent": {"Ca 3d": 82, "Cl 3p": 5, "the rest": 12}, "shares_of_the_highest_filled_state_percent": {"Cl 3p": 99}, "shares_of_the_lowest_empty_state_percent": {"Ca 3d": 82, "Cl 3p": 5, "the rest": 13}}, "ground_state": {"method": "r²SCAN+rVV10", "program": "our DFT code", "energy_above_hull_meV_per_atom": 38, "magnetic_order": "none"}, "notes_on_the_results": {"notes": ["The remaining notes are on the crystal's structure and ground state.", "The crystal's relaxation began in space group P-1 with 8 atoms in the primitive cell, and ended within 0.03 Å of the higher symmetry of space group C2/m.", "The crystal's strongest bonds, judged by their lengths, formed layers before its relaxation, and now form a three-dimensional network."]}, "run_times": {"this_property": ["Our DFT code, r²SCAN+rVV10 single point with density of states, 2 runs (8 atoms, 196 k-points, 1,764-point k-mesh for the density of states): 14 to 18 s each on 16 vCPUs (Intel Xeon).", "Of these, the runs added for the analysis of the shells (methods run: r²SCAN+rVV10) used 3.7 vCPU-minutes.", "Of these, the runs added for the analysis of the band edges (methods run: r²SCAN+rVV10) used 4.8 vCPU-minutes.", "A calculation may also rest on runs that weren't added for it."]}}